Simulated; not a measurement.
{"formula": "CuAgZn", "space_group": "C2/m", "property": "optical response and colour of a metal", "method": {"name": "r²SCAN", "program": "dft", "known_error": "In our tests on 21 metals, its reflectance near 633 nm missed the measured one by 4 percentage points in the median, but by 19 to 28 in copper, TiN and AuAl₂, and in an earlier test by 38 in VN."}, "notes": ["The spectrum is that of independent particles, without local fields or spin–orbit coupling. The free electrons' damping isn't calculated, but taken as 0.1 eV. The transitions between bands are smeared by 0.1 eV, and their lifetimes, which would smooth peaks and dips, are left out.", "A reflectance is a flat surface's at normal incidence, and the colour is that of its mirror reflection in daylight. They and ε are means over polarisations. The film is free-standing and has that mean ε, and the sunlight is AM1.5G. The sphere is far smaller than the wavelength, and a value for a range is a mean over photon energy. The dip is the lowest clear local minimum from 390 to 750 nm, and its place is only rough.", "r²SCAN puts the filled d bands of Cu and Ag too high, so any transitions from them begin too low, in a true metal by some tenths of an eV.", "The lowest plasmon is taken as the first energy at which ε₁ rises through zero with an ε₂ under 2, or under 5 if that zero is sharp. The strongest peak of energy loss can lie far higher. Over 8 eV ε₁ often grazes zero, so the plasmon can be many eV wide, and another zero could have counted. Its energy hasn't been tested against measurement."], "structure": {"cell": {"a": 8.691, "b": 3.75, "c": 5.543, "beta": 109.55}, "sites": [["Cu", "4i", 0.1584, 0, 0.075], ["Ag", "4i", 0.169, 0, 0.5965], ["Zn", "4i", 0.4925, 0, 0.2294]], "relaxed_in": "r²SCAN", "starting_structure": "a calculated one from the Alexandria database"}, "values": {"unscreened_plasma_energy_of_free_electrons_eV": 9.08, "least_unscreened_plasma_energy_over_polarisations_eV": 8.82, "polarisation_of_plasmon_and_onset": "none, as they are those of the mean ε", "lowest_plasmon_eV": 9.53, "interband_onset_eV": null, "reflectance_percent": {"450 nm": 49, "550 nm": 80, "633 nm": 93, "650 nm": 93}, "permittivity_at_633_nm": {"ε1": -16, "ε2": 2.8}, "dip_in_reflectance": {"wavelength_nm": 440, "reflectance_percent": 49}, "interband_ε2": {"0.5 eV": 50, "0.75 eV": 19, "1 eV": 6.8, "1.25 eV": 3.2, "1.5 eV": 1.9, "2 eV": 1.7, "3 eV": 8.5, "5 eV": 3.6}, "plasmonic_quality_−ε1/ε2_at_633_nm": 5.9, "colour_CIELAB": {"L*": 91, "a*": 3, "b*": 25, "C*": 26}, "sunlight_absorbed_by_an_opaque_piece_percent": 15, "daylight_through_a_10_nm_film_percent": 54, "width_of_hyperbolic_range_eV": 0.0, "absorption_of_a_small_sphere_in_water_um2_per_um3": {"400 to 700 nm": 27, "700 to 1350 nm": 0.58}, "mean_interband_ε2_from_800_to_2500_nm": 13}, "ground_state": {"method": "r²SCAN", "program": "dft", "energy_above_hull_meV_per_atom": 73, "magnetic_order": "none"}, "notes_on_the_results": {"notes": ["The free electrons' plasma energy is 9.08 eV (9.4 along b, 9.0 at 6° from a and 8.8 nearly perpendicular to the ab plane). With the transitions between bands, the lowest plasmon lies at 9.53 eV, where the mean ε₁ rises through zero and ε₂, with the free electrons' part, is 1.9.", "Up to 8 eV, the mean ε₂ of the transitions between bands has a local peak of 8.8 at 3.3 eV. It is already over 1 at 0.3 eV, the lowest energy that is looked at, so no onset is given. A clear window, in which it stays under 1 just above the plasmon, is looked for only where the plasmon lies under 5 eV.", "Between 0.5 and 5 eV, a small sphere of it in water absorbs with its most prominent peak at 2.54 eV, where its cross-section for each volume is 49 μm² per μm³ and ε is −4.7 + 3.7i for the polarisation that absorbs most. By 5 eV that cross-section has risen further, to 129. The sphere's plasmon needs ε₁ near −3.5 and a small ε₂."]}, "run_times": {"this_property": ["r²SCAN single point with independent-particle optics (6 atoms, 784 k-points, 392-point k-mesh for the optics, 79 bands, k·p interpolation between the k-points): 73 s on 4 vCPUs (AMD EPYC)."]}}